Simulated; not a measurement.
{"formula": "Fr2KYF6", "space_group": "Fm-3m", "property": "relaxed structure and formation energy", "method": {"name": "r²SCAN", "program": "dft", "known_error": "On oxides and halides in our tests, it missed measured formation enthalpies by 0.07 eV per atom and volumes by 1% on average."}, "notes": ["A learned potential took the relaxation's first steps, and DFT finished it. No distortion of lower symmetry was looked for, except any that an order of spins or orbitals brings, so the crystal may be unstable against one.", "The values with spin–orbit coupling rest on a further run, with no atom moved. All the others leave it out.", "The hull is built from a list of measured and predicted phases of these elements, in the same method. Most of those were relaxed by a learned potential and then loosely by DFT, which in a few left the potential's cell as it was.", "Our list of phases has no other structure of this formula, so none was compared.", "Nearly all the compounds of Fr from which the hull is built are copies of like elements' compounds, so a missing competing phase is likelier than usual.", "Francium has no stable isotope, so this crystal is radioactive.", "The gap of a halide in r²SCAN is typically 25 to 35% too narrow, by our tests.", "With spin–orbit coupling a gap in r²SCAN is usually too narrow, so it needn't be nearer the real one than the gap without."], "structure": {"cell": {"a": 9.506}, "sites": [["Fr", "8c", 0.25, 0.25, 0.25], ["K", "4a", 0, 0, 0], ["Y", "4b", 0.5, 0.5, 0.5], ["F", "24e", 0.2716, 0, 0]], "relaxed_in": "r²SCAN", "before_relaxation": {"source": "a guess, made by putting other elements into another crystal's structure, with its cell estimated from like compounds, by learned potentials and a fit to DFT's volumes", "space_group": "Fm-3m", "cell": {"a": 9.565}, "sites": [["Fr", "8c", 0.25, 0.25, 0.25], ["K", "4a", 0, 0, 0], ["Y", "4b", 0.5, 0.5, 0.5], ["F", "24e", 0.2703, 0, 0]]}}, "values": {"formation_energy_eV_per_atom": -3.572, "energy_above_hull_meV_per_atom": 0, "band_gap_eV": 7.19, "gap_is_direct": true, "least_direct_gap_eV": 7.19, "density_g_per_cm3": 5.32, "volume_Å3_per_atom": 21.48, "magnetic_order": "none", "formation_energy_with_spin_orbit_eV_per_atom": -3.571, "band_gap_with_spin_orbit_eV": 7.07, "least_direct_gap_with_spin_orbit_eV": 7.07, "dimensions_of_bonding": 3, "is_polar": false, "nearest_neighbours_Å": {"Y–F": 2.17, "K–F": 2.58, "Fr–F": 3.37}, "neighbours": {"Fr": "12 F at 3.37 Å [FrF₁₂ cuboctahedron]", "K": "6 F at 2.58 Å [KF₆ octahedron]", "Y": "6 F at 2.17 Å [YF₆ octahedron]", "F": "1 Y at 2.17 Å, 1 K at 2.58 Å and 4 Fr at 3.37 Å"}, "lowest_mixture_of_other_formulas": [{"formula": "Fr3YF6", "space_group": "P2_1/c", "share_of_atoms": 0.667, "formation_energy_eV_per_atom": -3.511, "structure_is_by_analogy": true}, {"formula": "K2YF5", "space_group": "Pnma", "share_of_atoms": 0.267, "formation_energy_eV_per_atom": -3.769, "structure_is_from": "the Materials Project"}, {"formula": "KF", "space_group": "Fm-3m", "share_of_atoms": 0.067, "formation_energy_eV_per_atom": -2.929, "structure_is_from": "the Materials Project"}], "energy_above_that_mixture_meV_per_atom": -31}, "notes_on_the_results": {"notes": ["The formation energy is relative to bcc Fr (a calculated form, as the solid has never been made), bcc K, hcp Y (ferromagnetic in r²SCAN, unlike the real metal; the moments lower that metal by about 40 meV per Y atom) and F₂ molecules.", "The relaxed crystal is itself among the listed phases, one built by analogy with a form of Cs₂KYF₆.", "No moments survive from a start with parallel spins.", "The band gap is direct, at Γ."]}, "run_times": {"relaxation_and_ground_state": ["The learned potential PET-MAD, first guess at the structure, which DFT may not use (10 atoms): 18 s on 4 vCPUs (AMD EPYC).", "r²SCAN single point, 3 runs (10 atoms): from 2 s (3×3×3 k-mesh) to 12 s (4×4×4 k-mesh, spin-polarised) on 4 vCPUs (AMD EPYC), summing to 19 s.", "r²SCAN relaxation (10 atoms, 4×4×4 k-mesh, 5 steps): 18 s on 4 vCPUs (AMD EPYC).", "r²SCAN single point with band energies, 2 runs (10 atoms, 4×4×4 k-mesh): 10 s (bands at 9 k-points) and 12 s (bands at 20 k-points) on 4 vCPUs (Intel Xeon).", "r²SCAN+SOC single point with band energies (10 atoms, 3×3×3 k-mesh, bands at 9 k-points): 18 s on 4 vCPUs (AMD EPYC).", "r²SCAN+SOC single point with band energies (10 atoms, 3×3×3 k-mesh, with a search for the band edges over many further k-points): 45 s on 16 vCPUs (Intel Xeon).", "Together these used 18 vCPU-minutes."]}}